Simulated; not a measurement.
{"formula": "K3Ce2NpSe6", "space_group": "C2/m", "property": "Mössbauer parameters", "of": {"nucleus": "237Np"}, "method": {"name": "r²SCAN+rVV10", "program": "dft", "known_error": "In our tests its isomer shifts missed 6 measured ones by 6 mm/s on average, of a range of 92."}, "notes": ["The parameters are for atoms at rest. They are calculated with harder PAW data than usual. Velocities are for the γ ray of 59.54 keV. The coupling is eQVzz, for the ground level's tabulated quadrupole moment Q of +3886 mb (Stone, IAEA, INDC(NDS)-0833, 2021).", "The isomer shift is against NpAl₂, from the density at the nucleus by a straight line that is fitted to the measured shifts of 6 sites. So few sites, of which only one is in a metal, make the known error itself unsure. The one of Np(VI) was missed by 16 mm/s when it was left out of the fit. We haven't compared this nucleus's calculated couplings with measured ones.", "Spin–orbit coupling is left out, which can move the gradients at and beside Ce and Np. In our tests it moved some heavy elements' by next to nothing, and Bi's in Bi₂Se₃ by over half.", "The gradients are those of the magnetic state, whose order, uneven filling of the orbitals or slight distortion can give a site a gradient or an asymmetry that the structure's symmetry forbids.", "The remaining notes are on the crystal's structure and ground state.", "r²SCAN leaves the 4f electron of trivalent Ce at the Fermi level, which can make an insulator a metal. A partly filled 4f shell has several states in r²SCAN, and a calculation can end in one that is up to 0.1 eV per atom above the lowest.", "A partly filled 5f shell has several states in r²SCAN, and a calculation can end in one that is up to 0.1 eV per atom above the lowest, with another gap and another ranking of the magnetic orders.", "The ground state's moments on neptunium are the spins alone, without the orbital moments that spin–orbit coupling brings. The real moments on neptunium, and their order, may be quite different, or they may vanish.", "r²SCAN puts the filled 5f levels of neptunium too high and the empty ones too low, so the real gap may be much wider than r²SCAN's.", "r²SCAN+rVV10 can choose the wrong magnetic order, or give one to a crystal that really has none."], "caution": "The crystal's structure or ground state is in some doubt; see the notes after the results.", "values": {"sites": {"Np": {"isomer_shift_mm_per_s": 23, "quadrupole_coupling_mm_per_s": null}}}, "structure": {"cell": {"a": 7.533, "b": 13.048, "c": 7.938, "beta": 108.44}, "sites": [["K", "2a", 0, 0, 0], ["K", "4g", 0, 0.3326, 0], ["Ce", "4h", 0, 0.1666, 0.5], ["Np", "2d", 0, 0.5, 0.5], ["Se", "4i", 0.2408, 0, 0.7131], ["Se", "8j", 0.2361, 0.3348, 0.713]], "relaxed_in": "r²SCAN+rVV10", "starting_structure": "a calculated one from the Alexandria database"}, "ground_state": {"method": "r²SCAN+rVV10", "program": "dft", "energy_above_hull_meV_per_atom": 0, "magnetic_order": "ferromagnetic", "kind_of_order_is_decided_in_this_method": false}, "notes_on_the_results": {"notes": ["At Np the calculation gives a quadrupole coupling eQVzz of +21.38 mm/s, from Vzz = +10.9 at 57° to its shortest bond (to Se) and η = 0.00, with Vzz in 10²¹ V/m².", "No quadrupole coupling is given as a value, since the f shell may be partly filled, and this calculation can't be relied on for which of its orbitals are filled.", "No hyperfine field is given, since at Np it usually comes mostly from the 5f electrons' orbital moment, which needs spin–orbit coupling.", "The remaining notes are on the crystal's structure and ground state.", "The magnetic order is undecided, since the lowest states are too close to rank with confidence.", "The gap depends on the order: in r²SCAN+rVV10 and on the same k-points, another state, with opposed spins and no net moment, has a gap that is 0.05 eV wider."]}, "run_times": {"this_property": ["r²SCAN+rVV10 single point with electric field gradients (12 atoms, 108 k-points, spin-polarised, 800 eV cutoff): 3.7 min on 16 vCPUs (Intel Xeon)."]}}